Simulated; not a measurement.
{"material": "monolayer MoTe₂ on PdTe₂", "family": "contacts to monolayer semiconductors", "design": {"channel": "MoTe2", "contact": "PdTe2", "face": null}, "system": "monolayer MoTe₂ on PdTe₂", "channel": "MoTe₂", "contact": "PdTe₂", "contact_structure": "1T", "contact_face": "(0001)", "method": "One unstrained sheet on a slab of the contact, relaxed in r²SCAN+rVV10 by our DFT code, with 0.1 eV of Gaussian smearing, from a structure that the learned potential PET-MAD had chosen and relaxed. The free sheet's HSE06 band edges, with spin–orbit shifts from r²SCAN in VASP, are placed by the electrostatic potential at the sheet's innermost atoms. The values are the cells' weighted mean.", "check_against_measurements": {"summary": "Against published spectra of 18 monolayers on clean conductors (such as those of Bruix et al.), hole barriers were 0.20 eV off (root mean square, and 0.64 at worst), and the change from one channel to another 0.13 eV off, while three monolayer transistors' electron barriers (Xing et al. and Liu et al.) were 0.16 to 0.63 eV under the calculated ones. The change from one contact to another is much less sure: in those spectra it was 0.23 eV off, no better than predicting no change (0.20), and in devices, mostly of thicker flakes that were calculated as one sheet, it was 0.34 eV off against 0.42, a gain that rests on one laboratory's series, with only 5 of 14 large calculated changes measured at half their size or more. One more measured contact gave no result, as its relaxation didn't settle. A later comparison, with one spectrum each of MoSSe, WSSe, PtTe₂, phosphorene, arsenene and PbI₂ (such as that of Sakano et al.), was worse: their hole barriers were 0.38 eV off (0.73 for phosphorene), and a change of channel 0.41 eV, against 0.73 for predicting none. Beyond those, only the dichalcogenides of Mo and W, PtSe₂, InSe and GaSe were compared. The other properties, the metallic compounds and most of the other contacts weren't.", "properties": {"electron barrier": {"bar": "missed, with an error of 0.23 eV in a change of contact in spectra, against 0.20 for predicting no change, though it met the bar in devices and, over all the spectra, for a change of channel", "least_change_taken_as_resolved": "0.45 eV"}, "hole barrier": {"bar": "missed, with an error of 0.23 eV in a change of contact in spectra, against 0.20 for predicting no change, though it met the bar in devices and, over all the spectra, for a change of channel", "least_change_taken_as_resolved": "0.45 eV"}}, "failed": {"a barrier's change between two contacts, against spectra": "an error in a change of 0.23 eV, against a bar of 0.40 and 0.20 for predicting no change, though it beat that against devices"}}, "limits": "This is an ideal, clean and static contact to an undoped sheet, unlike a metal that is evaporated straight onto one. The free sheet's edges are moved rigidly, which leaves out the contact's screening of the gap and the mixing of their states. Barriers read from transistors can be far lower. Only pure Fe, Co and Ni have spin, and no charge density wave is looked for, though a contact's free top layer can relax into one. The sheet can shift one thin slab's work function by up to about 0.3 eV.", "definitions": "The electron barrier is the sheet's conduction edge less the Fermi level, and the hole barrier the Fermi level less its valence edge. The spacing is between the two facing planes of atoms. The work of separation parts the two without letting either relax.", "free_sheet": {"structure": "2H", "lattice_A": [3.539, 3.539], "ionisation_energy_eV": 5.079, "electron_affinity_eV": 3.703}, "values": {"electron_barrier_eV": 0.833, "hole_barrier_eV": 0.542, "work_function_of_slab_underside_eV": 4.797, "vacuum_level_change_on_adding_sheet_eV": -0.257, "rigid_work_of_separation_J_per_m2": 0.287, "spacing_between_outer_planes_A": 3.649}, "cells": [{"contact_thickness": "2 layers", "contact_strains": [0.0089, 0.0089], "area_A2": 43.38, "weight": 0.508, "values": {"electron_barrier_eV": 0.814, "hole_barrier_eV": 0.562, "work_function_of_slab_underside_eV": 4.792, "vacuum_level_change_on_adding_sheet_eV": -0.273, "rigid_work_of_separation_J_per_m2": 0.286, "spacing_between_outer_planes_A": 3.63}, "largest_force_eV_per_A": 0.016, "structure_from_learned_potential": {"cell_A": [[7.078, 0.0, 0.0], [-3.539, 6.129, 0.0], [0.0, 0.0, 29.142]], "symbols": ["Mo", "Te", "Te", "Mo", "Te", "Te", "Mo", "Te", "Te", "Mo", "Te", "Te", "Te", "Te", "Te", "Pd", "Pd", "Pd", "Te", "Te", "Te", "Te", "Te", "Te", "Pd", "Pd", "Pd", "Te", "Te", "Te"], "positions_A": [[3.548, 1.675, 20.342], [3.55, 3.714, 22.14], [3.55, 3.721, 18.538], [1.782, 4.738, 20.346], [1.775, 6.776, 22.142], [1.772, 6.777, 18.535], [7.086, 1.656, 20.346], [7.088, 3.706, 22.138], [7.089, 3.701, 18.571], [5.315, 4.74, 20.346], [5.322, 6.777, 22.141], [5.326, 6.779, 18.535], [-0.004, -0.002, 14.971], [3.558, 2.036, 14.966], [0.012, 4.117, 14.936], [1.189, 2.047, 13.623], [4.722, 4.094, 13.611], [1.19, 6.14, 13.589], [5.916, 2.06, 12.267], [2.368, 4.085, 12.268], [-1.177, 6.139, 12.27], [0.0, 0.0, 9.688], [3.539, 2.043, 9.688], [0.0, 4.086, 9.688], [1.18, 2.043, 8.356], [4.718, 4.086, 8.356], [1.18, 6.129, 8.356], [5.898, 2.043, 7.0], [2.359, 4.086, 7.0], [-1.18, 6.129, 7.0]]}, "structure_after_dft": {"cell_A": [[7.078, 0.0, 0.0], [-3.539, 6.129, 0.0], [0.0, 0.0, 29.142]], "symbols": ["Mo", "Te", "Te", "Mo", "Te", "Te", "Mo", "Te", "Te", "Mo", "Te", "Te", "Te", "Te", "Te", "Pd", "Pd", "Pd", "Te", "Te", "Te", "Te", "Te", "Te", "Pd", "Pd", "Pd", "Te", "Te", "Te"], "positions_A": [[3.547, 1.672, 20.331], [3.549, 3.714, 22.127], [3.549, 3.716, 18.532], [1.781, 4.733, 20.332], [1.774, 6.774, 22.128], [1.771, 6.775, 18.53], [7.086, 1.652, 20.334], [7.087, 3.705, 22.123], [7.087, 3.699, 18.559], [5.316, 4.736, 20.332], [5.32, 6.775, 22.129], [5.322, 6.777, 18.53], [-0.008, 0.0, 14.921], [3.549, 2.036, 14.92], [0.009, 4.11, 14.882], [1.185, 2.046, 13.568], [4.718, 4.091, 13.563], [1.185, 6.139, 13.543], [5.906, 2.054, 12.232], [2.362, 4.088, 12.233], [-1.18, 6.133, 12.24], [0.0, 0.0, 9.739], [3.539, 2.043, 9.739], [0.0, 4.086, 9.739], [1.18, 2.043, 8.417], [4.718, 4.086, 8.417], [1.18, 6.129, 8.417], [5.898, 2.043, 7.058], [2.359, 4.086, 7.058], [-1.18, 6.129, 7.058]]}}, {"contact_thickness": "2 layers", "contact_strains": [-0.0092, -0.0092], "area_A2": 97.61, "weight": 0.492, "values": {"electron_barrier_eV": 0.854, "hole_barrier_eV": 0.522, "work_function_of_slab_underside_eV": 4.802, "vacuum_level_change_on_adding_sheet_eV": -0.241, "rigid_work_of_separation_J_per_m2": 0.289, "spacing_between_outer_planes_A": 3.669}, "largest_force_eV_per_A": 0.013, "structure_from_learned_potential": {"cell_A": [[10.616, 0.0, 0.0], [-5.308, 9.194, 0.0], [0.0, 0.0, 29.407]], "symbols": ["Mo", "Te", "Te", "Mo", "Te", "Te", "Mo", "Te", "Te", "Mo", "Te", "Te", "Mo", "Te", "Te", "Mo", "Te", "Te", "Mo", "Te", "Te", "Mo", "Te", "Te", "Mo", "Te", "Te", "Te", "Te", "Te", "Te", "Te", "Te", "Te", "Pd", "Pd", "Pd", "Pd", "Pd", "Pd", "Pd", "Te", "Te", "Te", "Te", "Te", "Te", "Te", "Te", "Te", "Te", "Te", "Te", "Te", "Te", "Pd", "Pd", "Pd", "Pd", "Pd", "Pd", "Pd", "Te", "Te", "Te", "Te", "Te", "Te", "Te"], "positions_A": [[5.346, 2.477, 20.616], [5.351, 4.525, 22.401], [5.356, 4.51, 18.813], [3.583, 5.552, 20.605], [3.575, 7.591, 22.398], [3.577, 7.59, 18.792], [1.8, 8.602, 20.601], [1.808, 10.644, 22.4], [1.798, 10.638, 18.806], [8.877, 2.485, 20.599], [8.884, 4.524, 22.392], [8.884, 4.522, 18.785], [7.118, 5.548, 20.598], [7.104, 7.588, 22.397], [7.1, 7.595, 18.796], [5.337, 8.618, 20.599], [5.337, 10.657, 22.398], [5.343, 10.67, 18.802], [12.414, 2.494, 20.612], [12.423, 4.535, 22.399], [12.438, 4.538, 18.806], [10.648, 5.548, 20.596], [10.646, 7.585, 22.396], [10.636, 7.591, 18.798], [8.87, 8.608, 20.608], [8.877, 10.652, 22.407], [8.875, 10.66, 18.836], [0.012, -0.012, 15.208], [3.808, 1.308, 15.164], [0.733, 3.932, 15.189], [-2.254, 6.56, 15.195], [7.591, 2.661, 15.196], [4.537, 5.265, 15.196], [1.52, 7.887, 15.209], [1.515, 1.747, 13.801], [5.311, 3.077, 13.796], [2.269, 5.694, 13.809], [-0.747, 8.316, 13.792], [-1.516, 4.382, 13.777], [6.071, 7.006, 13.809], [8.345, 0.445, 13.823], [-0.758, 2.184, 12.422], [3.029, 3.507, 12.428], [0.007, 6.132, 12.407], [-3.029, 8.755, 12.425], [6.822, 4.826, 12.411], [3.79, 7.45, 12.446], [6.078, 0.885, 12.43], [0.0, 0.0, 9.772], [3.792, 1.313, 9.772], [0.758, 3.94, 9.772], [-2.275, 6.567, 9.772], [7.583, 2.627, 9.772], [4.55, 5.254, 9.772], [1.517, 7.881, 9.772], [1.517, 1.751, 8.402], [5.308, 3.065, 8.402], [2.275, 5.692, 8.402], [-0.758, 8.318, 8.402], [-1.517, 4.378, 8.402], [6.066, 7.005, 8.402], [8.341, 0.438, 8.402], [-0.758, 2.189, 7.0], [3.033, 3.502, 7.0], [0.0, 6.129, 7.0], [-3.033, 8.756, 7.0], [6.825, 4.816, 7.0], [3.792, 7.443, 7.0], [6.066, 0.876, 7.0]]}, "structure_after_dft": {"cell_A": [[10.616, 0.0, 0.0], [-5.308, 9.194, 0.0], [0.0, 0.0, 29.407]], "symbols": ["Mo", "Te", "Te", "Mo", "Te", "Te", "Mo", "Te", "Te", "Mo", "Te", "Te", "Mo", "Te", "Te", "Mo", "Te", "Te", "Mo", "Te", "Te", "Mo", "Te", "Te", "Mo", "Te", "Te", "Te", "Te", "Te", "Te", "Te", "Te", "Te", "Pd", "Pd", "Pd", "Pd", "Pd", "Pd", "Pd", "Te", "Te", "Te", "Te", "Te", "Te", "Te", "Te", "Te", "Te", "Te", "Te", "Te", "Te", "Pd", "Pd", "Pd", "Pd", "Pd", "Pd", "Pd", "Te", "Te", "Te", "Te", "Te", "Te", "Te"], "positions_A": [[5.346, 2.475, 20.596], [5.353, 4.526, 22.38], [5.355, 4.51, 18.796], [3.586, 5.551, 20.585], [3.574, 7.592, 22.377], [3.575, 7.589, 18.778], [1.8, 8.599, 20.582], [1.807, 10.643, 22.38], [1.794, 10.637, 18.789], [8.874, 2.481, 20.577], [8.882, 4.525, 22.37], [8.882, 4.522, 18.771], [7.117, 5.549, 20.577], [7.101, 7.59, 22.377], [7.1, 7.598, 18.781], [5.336, 8.62, 20.58], [5.333, 10.66, 22.378], [5.342, 10.67, 18.785], [12.413, 2.494, 20.594], [12.423, 4.538, 22.379], [12.437, 4.535, 18.791], [10.65, 5.546, 20.575], [10.644, 7.584, 22.376], [10.634, 7.59, 18.783], [8.87, 8.608, 20.589], [8.874, 10.654, 22.387], [8.872, 10.66, 18.818], [0.007, -0.015, 15.133], [3.802, 1.304, 15.093], [0.73, 3.938, 15.116], [-2.261, 6.552, 15.121], [7.598, 2.657, 15.121], [4.534, 5.266, 15.118], [1.516, 7.883, 15.129], [1.512, 1.746, 13.724], [5.311, 3.073, 13.721], [2.267, 5.693, 13.722], [-0.752, 8.311, 13.711], [-1.518, 4.381, 13.693], [6.068, 7.003, 13.724], [8.345, 0.441, 13.738], [-0.759, 2.184, 12.359], [3.028, 3.503, 12.369], [0.002, 6.129, 12.342], [-3.032, 8.751, 12.364], [6.822, 4.821, 12.349], [3.789, 7.446, 12.379], [6.074, 0.88, 12.371], [0.0, 0.0, 9.865], [3.792, 1.313, 9.865], [0.758, 3.94, 9.865], [-2.275, 6.567, 9.865], [7.583, 2.627, 9.865], [4.55, 5.254, 9.865], [1.517, 7.881, 9.865], [1.517, 1.751, 8.507], [5.308, 3.065, 8.507], [2.275, 5.692, 8.507], [-0.758, 8.318, 8.507], [-1.517, 4.378, 8.507], [6.066, 7.005, 8.507], [8.341, 0.438, 8.507], [-0.758, 2.189, 7.105], [3.033, 3.502, 7.105], [0.0, 6.129, 7.105], [-3.033, 8.756, 7.105], [6.825, 4.816, 7.105], [3.792, 7.443, 7.105], [6.066, 0.876, 7.105]]}}], "run_times": ["starting structure from the learned potential PET-MAD, 2 runs (30 to 69 atoms): 20 to 29 s each on 16 vCPUs (AMD EPYC).", "r²SCAN+rVV10 relaxation in our DFT code, 2 runs (30 to 69 atoms): 111 to 705 s each on 16 vCPUs (Intel Xeon).", "r²SCAN+rVV10 single point in our DFT code (30 atoms): 112 s on 16 vCPUs (Intel Xeon).", "r²SCAN+rVV10 single points on the whole and its two parts in our DFT code, 2 runs (30 to 69 atoms): 71 to 122 s each on 16 vCPUs (AMD EPYC).", "r²SCAN+rVV10 single point in our DFT code (69 atoms): 112 s on 60 vCPUs (AMD EPYC)."]}